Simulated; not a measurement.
{"formula": "Pd4Pt3Ga", "space_group": "C2/m", "property": "optical response and colour of a metal", "method": {"name": "r²SCAN", "program": "dft", "known_error": "In our tests on 21 metals, its reflectance near 633 nm missed the measured one by 4 percentage points in the median, but by 19 to 28 in copper, TiN and AuAl₂, and in an earlier test by 38 in VN."}, "notes": ["The spectrum is that of independent particles, without local fields or spin–orbit coupling. The free electrons' damping isn't calculated, but taken as 0.1 eV. The transitions between bands are smeared by 0.1 eV, and their lifetimes, which would smooth peaks and dips, are left out.", "A reflectance is a flat surface's at normal incidence, and the colour is that of its mirror reflection in daylight. They and ε are means over polarisations. The film is free-standing and has that mean ε, and the sunlight is AM1.5G. The sphere is far smaller than the wavelength, and a value for a range is a mean over photon energy.", "The lowest plasmon is taken as the first energy at which ε₁ rises through zero with an ε₂ under 2, or under 5 if that zero is sharp. The strongest peak of energy loss can lie far higher. Over 8 eV ε₁ often grazes zero, so the plasmon can be many eV wide, and another zero could have counted. Its energy hasn't been tested against measurement."], "structure": {"cell": {"a": 18.538, "b": 2.814, "c": 4.721, "beta": 103.81}, "sites": [["Pd", "4i", 0.2524, 0, 0.2544], ["Pd", "4i", 0.3736, 0, 0.0022], ["Pt", "2a", 0, 0, 0], ["Pt", "4i", 0.1174, 0, 0.4877], ["Ga", "2d", 0, 0.5, 0.5]], "relaxed_in": "r²SCAN", "starting_structure": "a calculated one from the Alexandria database"}, "values": {"unscreened_plasma_energy_of_free_electrons_eV": 4.82, "least_unscreened_plasma_energy_over_polarisations_eV": 3.87, "polarisation_of_plasmon_and_onset": "in the direction in which the crystal conducts best", "lowest_plasmon_eV": 23.4, "interband_onset_eV": null, "reflectance_percent": {"450 nm": 61, "550 nm": 64, "633 nm": 68, "650 nm": 69}, "permittivity_at_633_nm": {"ε1": -13, "ε2": 20}, "interband_ε2": {"0.5 eV": 120, "0.75 eV": 65, "1 eV": 45, "1.25 eV": 37, "1.5 eV": 29, "2 eV": 19, "3 eV": 12, "5 eV": 5.7}, "plasmonic_quality_−ε1/ε2_at_633_nm": 0.63, "colour_CIELAB": {"L*": 84, "a*": 1, "b*": 3, "C*": 3}, "sunlight_absorbed_by_an_opaque_piece_percent": 29, "daylight_through_a_10_nm_film_percent": 22, "width_of_hyperbolic_range_eV": 0.0, "absorption_of_a_small_sphere_in_water_um2_per_um3": {"400 to 700 nm": 16, "700 to 1350 nm": 3.3}, "mean_interband_ε2_from_800_to_2500_nm": 52}, "ground_state": {"method": "r²SCAN", "program": "dft", "energy_above_hull_meV_per_atom": 58, "magnetic_order": "none"}, "notes_on_the_results": {"notes": ["The free electrons' plasma energy is 4.82 eV (5.7 along b, 4.7 nearly perpendicular to the ab plane and 3.9 at 4° from a). The plasmon is given for light polarised in the direction in which the crystal conducts best. That polarisation's ε₁ first rises through zero at 7.13 eV, but with an ε₂ of 4.3 that is too damped to count as a plasmon. With such a loss a zero counts only if its width is under a fifth of its energy, and this one's width is more than that energy. The lowest zero that is sharp, or has little loss, is the plasmon at 23.40 eV.", "For light polarised in the direction in which the crystal conducts best, the ε₂ of the transitions between bands is already over 1 at 0.3 eV, the lowest energy that is looked at, so no onset is given. A clear window, in which it stays under 1 just above the plasmon, is looked for only where the plasmon lies under 5 eV.", "At 633 nm, depending on the polarisation, the reflectance runs from 66 to 70%, a contrast of 4 points.", "The absorption of a small sphere of it in water has no strong, clear peak between 0.5 and 5 eV, but rises to 80 μm² per μm³ by 5 eV. The sphere's plasmon needs ε₁ near −3.5 and a small ε₂.", "From 7.13 eV to 7.39 eV, ε₁ is negative for one polarisation and positive for another, and that is the widest of several such stretches. But to count as hyperbolic it has to be larger in size than ε₂ in both, and no such range is 0.05 eV wide. Within that stretch it comes nearest at 7.28 eV, where ε is −0.39 + 4.0i perpendicular to the ab plane and 0.17 + 4.4i along b."]}, "run_times": {"this_property": ["r²SCAN single point with independent-particle optics (8 atoms, 512 k-points, 145 bands, k·p interpolation between the k-points): 3.8 min on 4 vCPUs (Intel Xeon)."]}}